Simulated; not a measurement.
{"formula": "Rb2CaZrSe4", "space_group": "P2/m", "property": "refractive index and optical absorption", "method": {"name": "r²SCAN+rVV10 by independent particles, moved to HSE06's gap, without excitons, local fields, phonons or spin–orbit coupling", "program": "dft", "known_error": "In our tests on 54 crystals with direct gaps over 1.2 eV, it missed the refractive index measured below the gap by 3% on average, while Abbe numbers were about a quarter too high, and absorption near the edge was often only half the measured."}, "notes": ["The onsets share the error of HSE06's gap. In our tests on 150 semiconductors to which it gave 1 to 4 eV, HSE06 missed the measured gap by 0.3 eV on average, and was up to about 1 eV too narrow in ionic ones."], "caution": "Some of these results are doubtful; see the notes after them.", "values": {"refractive_index_at_long_wavelengths": 2.42, "electronic_permittivity": 5.85, "refractive_index_at_589_nm": 2.69, "refractive_index_at_589_nm_by_polarisation": {"at 40° from c": 2.49, "along b": 2.76, "at 24° from a": 2.81}, "birefringence_at_long_wavelengths": 0.202, "birefringence_at_589_nm": 0.328, "abbe_number": null, "onset_of_direct_absorption_at_1_per_μm_eV": 1.77, "onset_above_band_gap_eV": 0.22, "onset_of_direct_absorption_at_10_per_μm_eV": 2.89, "direct_absorption_at_589_nm_per_μm": 2.4, "efficiency_of_an_ideal_solar_cell_0.5_μm_thick_by_direct_absorption_percent": 22.9}, "structure": {"cell": {"a": 7.222, "b": 4.104, "c": 8.181, "beta": 106.45}, "sites": [["Rb", "1a", 0, 0, 0], ["Rb", "1e", 0.5, 0.5, 0], ["Ca", "1f", 0, 0.5, 0.5], ["Zr", "1g", 0.5, 0, 0.5], ["Se", "2m", 0.2562, 0, 0.6946], ["Se", "2n", 0.2876, 0.5, 0.3083]], "relaxed_in": "r²SCAN+rVV10", "starting_structure": "a calculated one from the Alexandria database"}, "ground_state": {"method": "r²SCAN+rVV10", "program": "dft", "energy_above_hull_meV_per_atom": 17, "magnetic_order": "none"}, "notes_on_the_results": {"notes": ["Every transition is moved up by 0.47 eV, which makes the least direct gap 1.55 eV, as in HSE06. That is also its band gap.", "The transition across r²SCAN+rVV10's least direct gap, at Γ, is weak: its Kane energy 2|p|²/m is 0.16 eV, as a mean over polarisations. The first transition at that point whose mean Kane energy is 1 eV or more lies 1.21 eV higher.", "Some polarisation reaches 1 per μm at 1.60 eV, and at 2.72 eV all of them do, a spread of 1.12 eV. The first polarisation lies along b and the last at 27° from c, 90° apart. In between, the strongest absorption falls back to 1.9 per μm, at 2.42 eV.", "Up to 9 eV, the mean ε₂, smoothed by 0.1 eV, has peaks of 0.59 at 2.1 eV, 9.1 at 3.2 eV, 6.3 at 5.7 eV and 6.1 at 7.2 eV.", "Light of 589 nm lies above the direct gap, so the index there is the real part of a complex one, which we haven't tested and which can change fast with the wavelength. The mean index rises by 0.2787 from 656 to 486 nm, for an Abbe number of 6.1, which doesn't count, since the crystal absorbs at or near those wavelengths.", "Sunlight (AM1.5G) offers 27.4 mA/cm² above the band gap of 1.55 eV, of which a film 500 nm thick on a mirror, with no reflection at its front, absorbs 20.1. With only the radiative loss of a perfect absorber with that gap, a film's efficiency would be 22.9%.", "Spin–orbit coupling, which is left out, narrows the band gap by 0.06 eV, and may move the onsets by as much.", "The remaining notes are on the crystal's structure and ground state.", "At its size, the gap in r²SCAN+rVV10 is typically 20 to 40% too narrow, by our tests, and can be under half the real one."]}, "run_times": {"this_property": ["HSE06 single point with band energies (8 atoms, 72 k-points, bands at 4 k-points): 33 s on 16 vCPUs (Intel Xeon).", "r²SCAN+rVV10 single point with independent-particle optics (8 atoms, 72 k-points, 36-point k-mesh for the optics, 104 bands, k·p interpolation between the k-points): 33 s on 4 vCPUs (AMD EPYC).", "r²SCAN+rVV10 single point with independent-particle optics (8 atoms, 72 k-points, 1 k-point for the optics, 24 empty bands): 17 s on 4 vCPUs (AMD EPYC).", "Together these used 12 vCPU-minutes."]}}